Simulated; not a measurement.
{"formula": "HfTiNb", "space_group": "C2/m", "property": "orbital make-up of the electronic states", "method": {"name": "r²SCAN, with Löwdin's projections of the states", "program": "our DFT code", "known_error": "In our tests on 61 crystals, our DFT code and VASP agreed within 0.05 eV on a centre and 1 point on a share nine times in ten, but another choice of orbitals often changes a share by 10 to 60% of itself, and typically moves a centre by 0.1 eV, or by 0.3 for an early metal's d and 0.7 for a metal's p."}, "notes": ["Our DFT code projects the states on free atoms' orbitals, made orthogonal by Löwdin's method, and our own script averages over energy, so counts and shares are approximate.", "A shell's centre is the mean energy of the middle 80% of its filled states, over all its element's atoms, and its marks are the means around their 10% and 90% points. Its count includes its share of the bonds, so a formally empty shell has one too.", "Energies are from the Fermi level, and states are counted down to −17 eV. A shell may have gaps between its marks, so its centre is a mean and needn't be a level. Weight in a distant band can pull a mark far out, and the centre too.", "Densities of states are of both spins, and are converged to about 5%, except beside narrow peaks and in dips. Those at the Fermi level are averaged over about 0.1 eV, so beside a steep edge they take in its tail.", "The rest of the states lies in shells that aren't named, such as most elements' outer s, or in no orbital, as between the atoms. Most metals' empty p shells aren't projected on, so their neighbours' counts and shares take in part of that weight.", "These states are calculated without spin–orbit coupling, which would split Hf 5d."], "values": {"filled_shells": {"Hf 5d": {"electrons_per_atom": 3.0, "centre_eV": -1.52, "lower_mark_eV": -3.1, "upper_mark_eV": -0.3}, "Ti 3d": {"electrons_per_atom": 2.8, "centre_eV": -1.18, "lower_mark_eV": -2.7, "upper_mark_eV": -0.2}, "Nb 4d": {"electrons_per_atom": 4.4, "centre_eV": -1.59, "lower_mark_eV": -3.1, "upper_mark_eV": -0.4}}, "states_at_the_fermi_level_per_eV_per_atom": 1.2, "mean_states_per_eV_per_atom_in_ranges_from_the_fermi_level": {"−1.5 to 0 eV": 1.41, "−0.3 to 0 eV": 1.15, "0 to 0.3 eV": 1.29, "0 to 1.5 eV": 1.01}, "shares_at_the_fermi_level_percent": {"Ti 3d": 36, "Hf 5d": 25, "Nb 4d": 24, "the rest": 14}, "states_at_the_fermi_level_per_eV_per_atom_of_its_element": {"Hf 5d": 0.91, "Ti 3d": 1.3, "Nb 4d": 0.88}}, "structure": {"cell": {"a": 10.536, "b": 3.373, "c": 6.747, "beta": 106.04}, "sites": [["Hf", "4i", 0.0075, 0, 0.2644], ["Ti", "4i", 0.3083, 0, 0.3849], ["Nb", "4i", 0.3302, 0, 0.9364]], "relaxed_in": "r²SCAN", "starting_structure": "a calculated one from the Alexandria database"}, "ground_state": {"method": "r²SCAN", "program": "our DFT code", "energy_above_hull_meV_per_atom": 64, "magnetic_order": "none"}, "notes_on_the_results": {"notes": ["Within 1.5 eV of the Fermi level the density of states, per eV and atom and averaged over about 0.1 eV, is highest (1.77) at −1.05 eV. It stays above half of that from −1.33 to +0.97 eV. Within 1.5 eV of the Fermi level it is lowest (0.56) at +1.35 eV."]}, "run_times": {"this_property": ["Our DFT code, r²SCAN single point with density of states (6 atoms, 726 k-points, 4,410-point k-mesh for the density of states): 39 s on 16 vCPUs (AMD EPYC)."]}}